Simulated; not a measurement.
{"formula": "ZnGeO3", "space_group": "Pnma", "property": "vacancy", "of": {"defect": "Zn vacancy", "charge": 0}, "method": {"name": "r²SCAN supercell, relaxed in a fixed cell", "program": "dft", "known_error": "In 25 pure metals the vacancy's energy was 0.3 eV from the measured one on average and up to 1.1 eV off, and five vacancies other than O's in compounds with a gap were 0.2 to 1.1 eV too low; no alloy or metallic compound was checked, and of magnetic compounds only two oxides, whose O vacancies were 0.3 and 0.9 eV too high."}, "notes": ["It is in a supercell of 80 atoms that repeats every 10.0 Å.", "In the compound the chemical potential of Zn is at most its element's, and wherever it is lower, the vacancy costs less by as much.", "Only the neutral defect was calculated, though in a crystal with a gap a charged one may cost less.", "The remaining notes are on the crystal's structure and ground state.", "The gap in r²SCAN is typically 20 to 30% too narrow, by our tests."], "caution": "Some of these results are doubtful; see the notes after them.", "values": {"formation_energy_with_its_atom_put_in_its_element_eV": 6.19, "the_same_with_no_atom_moved_eV": 7.08, "element_as": "hcp Zn (space group P6_3/mmc)", "change_of_net_moment_muB": null}, "structure": {"cell": {"a": 5.073, "b": 7.314, "c": 4.992}, "sites": [["Zn", "4c", 0.0393, 0.25, 0.4951], ["Ge", "4a", 0, 0, 0], ["O", "4c", 0.4419, 0.25, 0.6142], ["O", "8d", 0.191, 0.5608, 0.6849]], "relaxed_in": "r²SCAN", "starting_structure": "a calculated one from the Materials Cloud three-dimensional crystals database, as copied in the data set Massive Atomic Diversity"}, "ground_state": {"method": "r²SCAN", "program": "dft", "energy_above_hull_meV_per_atom": 100, "magnetic_order": "none"}, "notes_on_the_results": {"notes": ["Relaxing moves the nearest atoms: 4 O by 0.09 Å outwards on average.", "It has no moment. A state with 1.9 μB lies 0.05 eV lower in this cell. It was set aside, since it lies higher once each has its estimated correction for band filling. That estimate is rough for such a vacancy, so its moment is unsure. The crystal's gap in r²SCAN is 2.76 eV, and the vacancy leaves 2.0 holes in the valence band or near it. Electrons or holes crowd the band of so small a cell, and an estimate of that, 0.21 eV, has been taken off the energy. Even so, the vacancy's energy can lie 0.5 eV from a lone one's.", "Many real oxides, nitrides and halides trap a hole on one or two anions beside a cation's vacancy, and a functional without exact exchange tends to spread it. So such a vacancy's empty levels may lie much deeper in the gap, and nothing here shows that it is a shallow acceptor.", "A learned potential (PET-OMat) gave DFT its first guess, and found no other low minimum by pushing the atoms around this vacancy. Four further starting structures for DFT had a new bond between two of the vacancy's anions. Those gave no clearly lower form. Also relaxed: the same site from a starting structure with bonded anions, 0.58 eV higher (its largest move is O's 1.03 Å and its shortest new contact is O–O at 1.51 Å); the same site from a starting structure with bonded anions, 0.79 eV higher (its largest move is O's 0.68 Å and its shortest new contact is O–O at 1.53 Å); the same site from a starting structure with bonded anions, 1.10 eV higher (its largest move is O's 0.95 Å and its shortest new contact is O–O at 1.51 Å); the same site from a starting structure with bonded anions, 1.19 eV higher.", "The remaining notes are on the crystal's structure and ground state.", "Another structure of this formula, one from the Materials Project in space group R-3, lies 84 meV per atom below the crystal."]}, "run_times": {"this_property": ["The learned potential PET-OMat, relaxations of a supercell with a vacancy (79 atoms, 1 defect position): 1.7 min on 16 vCPUs (AMD EPYC).", "r²SCAN relaxation in a fixed cell, 7 runs (2×2×2 k-mesh): from 16 s (79 atoms, 4 steps) to 82 s (79 atoms, spin-polarised, 9 steps) on 16 vCPUs (AMD EPYC), summing to 4.9 min.", "r²SCAN single point, 12 runs (79 atoms): from 22 s (2×2×2 k-mesh) to 40 s (2×2×2 k-mesh, spin-polarised) on 16 vCPUs (AMD EPYC), summing to 6.2 min.", "r²SCAN single point, 2 runs (20 atoms): 8 s (32 k-points) and 13 s (108 k-points) on 4 vCPUs (AMD EPYC).", "Together these used 3.4 vCPU-hours.", "Its runs, timed or not, include those on the perfect crystal, but not any shared ones behind its element's energy."]}}